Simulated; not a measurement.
{"formula": "PbS", "space_group": "Fm-3m", "property": "point defect", "of": {"defect": "La on Pb's site"}, "method": {"name": "DD-RSH-CAM supercell at one k-point, with the atoms relaxed from where r²SCAN+rVV10 left them after a search in PBEsol, and corrected for its size, with r²SCAN+rVV10's changes of energy in a larger supercell of 128 atoms", "program": "VASP 6.6.1, with our DFT code for the band gap and the permittivities, and pydefect 0.10.1 for the correction", "known_error": "Seventeen donors' levels were 0.19 eV from measured ones on average, but the six deeper than 0.1 eV were 0.4 off and the worst 1.7; those tests had no larger supercell and no relaxation in the hybrid."}, "notes": ["Charges from +1 to −1 were calculated, in a supercell of 54 atoms whose images lie 12.6 Å apart. There, at one mean-value k-point, away from Γ, VASP relaxed seven defect structures with PBEsol, and then, with r²SCAN+rVV10, the best at each charge that the defect held. A relaxation stops, often at its first step in the second functional, once it is predicted to gain under 4 meV more in the first or 8 meV in the second, and that gain is counted. One that runs out of steps may have up to 50 meV left. The size correction (after Kumagai and Oba) uses a static permittivity of over 200.", "Where La has a partly filled d or f shell, its levels are less sure, since its starting structures and spins are r²SCAN's, and a hybrid too can misplace such a shell.", "A DX centre isn't ruled out, since the search has missed that deep state of charge −1 in other such donors. Only the nearest neighbours are listed, so longer bonds may be left out.", "A shallow level's depth isn't the hybrid's own, since the model takes its mass and permittivity from the study in r²SCAN.", "The remaining notes are on the crystal's structure and ground state.", "The ground state's two gaps alone don't show whether spin–orbit coupling has inverted the bands.", "Without spin–orbit coupling, the gap in r²SCAN+rVV10 of a compound of Pb, Bi or Po can be far wider than the real one, as it is in PbTe and Bi₂Te₃.", "With spin–orbit coupling a gap in r²SCAN+rVV10 is usually too narrow, unless the bands are inverted, so it needn't be nearer the real one than the gap without."], "caution": "Some of these results are doubtful; see the notes after them.", "structure": {"cell": {"a": 5.941}, "sites": [["Pb", "4a", 0, 0, 0], ["S", "4b", 0.5, 0.5, 0.5]], "relaxed_in": "r²SCAN+rVV10", "starting_structure": "a measured one from the Crystallography Open Database"}, "values": {"host_band_gap_eV": 0.57, "stable_charges": [1, 0], "further_charges_may_be_stable": true, "transition_levels": [{"charges": "+1/0", "above_valence_band_eV": 0.57, "below_conduction_band_eV": 0.0, "kind": "shallow donor"}]}, "ground_state": {"method": "r²SCAN+rVV10", "program": "our DFT code", "energy_above_hull_meV_per_atom": 0, "magnetic_order": "none"}, "notes_on_the_results": {"notes": ["VASP then relaxed the perfect cell and two of the defect's structures in DD-RSH-CAM, on the same lattice but without dispersion forces. The perfect cell's atoms hardly moved. The valence-band top is the perfect cell's highest level, moved by r²SCAN's step from its k-point to the true top, and the gap of 0.6 eV is DD-RSH-CAM's by our DFT code. These values leave out spin–orbit coupling, which narrows the ground state's gap by 0.48 eV. DD-RSH-CAM's share of exact exchange falls from 100% at short range to 7% at long range, which is the inverse of the crystal's electronic permittivity, and is half way between at 0.4 Å.", "With r²SCAN+rVV10, VASP also relaxed the states that are stable or nearly so in a larger supercell, of 128 atoms whose images lie 16.8 Å apart, and corrected them likewise. That changed their energies by +0.16 eV at +1. DD-RSH-CAM wasn't run in that cell, and its energies at those charges are given the same changes.", "As the Fermi level rises through the gap, the defect's charge goes from +1 to 0. (+1/0) is shallow: no deeper state of its electron was found, and a hydrogen-like model with a calculated band mass of 0.19 free-electron masses binds it by under 0.01 eV. No negative state was found to be stable in the gap.", "Counting from the valence-band top, the study from r²SCAN+rVV10's energies, in HSE06's gap of 0.8 eV, has (+1/0) shallow, under 0.01 eV from the conduction-band bottom by a hydrogen-like model.", "At a charge of +1, it has 6 S at 2.89 Å, where Pb had 6 S at 2.97 Å.", "In DD-RSH-CAM some of the charge is in a band at a charge of 0, so that state is left out.", "The defect's own relaxation in DD-RSH-CAM gained 0.00 eV at +1.", "These further numbers aren't settled. A state at a charge of 0 isn't counted, since some of the charge is in a band. If it is counted, then by DD-RSH-CAM's own states, at +1 and 0, (+1/0) lies 0.23 eV inside the conduction band. The energy of so spread an electron depends on the cell. At its one k-point, the perfect crystal's lowest empty level lies 0.50 eV above the conduction-band bottom, and the electron gains up to 0.12 eV by exchange with itself."]}, "run_times": {"this_property": ["Our DFT code, r²SCAN DFPT permittivity and Born charges with their ground state (2 atoms, 9×9×9 k-mesh, 9×9×9 k-mesh for the density and further k-points of its own for the field's response): 19 s on 4 vCPUs (Intel Xeon 6975P-C).", "Our DFT code, RPA@r²SCAN dielectric matrix at one q-point with its ground state (2 atoms, 2×2×2 k-mesh, 471 empty bands, 150 eV screening cutoff): 3 s on 4 vCPUs (AMD EPYC).", "Our DFT code, DD-RSH-CAM single point (2 atoms, 7×7×7 k-mesh): 9 s on 16 vCPUs (AMD EPYC).", "Our DFT code, DD-RSH-CAM's screened stand-in single point with band energies (2 atoms, 7×7×7 k-mesh, bands at 1 k-point): 12 s on 16 vCPUs (AMD EPYC).", "Our DFT code, r²SCAN single point, 2 runs (2 atoms): 3 s (6×6×6 k-mesh) and 3 s (9×9×9 k-mesh) on 4 vCPUs.", "Our DFT code, r²SCAN single point with band energies, 3 runs (2 atoms): from 2 s (432 k-points, bands at 12 k-points) to 4 s (7×7×7 k-mesh, bands at 4 k-points) on 4 vCPUs (AMD EPYC), summing to 10 s.", "Our DFT code, HSE06 single point with band energies (2 atoms, 7×7×7 k-mesh, bands at 1 k-point): 10 s on 16 vCPUs (AMD EPYC).", "Our DFT code, r²SCAN DFPT Γ-point phonons, permittivity and Born charges with their ground state (2 atoms, 9×9×9 k-mesh, 9×9×9 k-mesh for the density and further k-points of its own for the field's response): 24 s on 4 vCPUs (AMD EPYC).", "Our DFT code, r²SCAN DFPT Γ-point phonons with their ground state (2 atoms, 14×14×14 k-mesh): 8 s on 16 vCPUs (AMD EPYC).", "pydefect, finite-size charge corrections, 8 runs: 1 to 3 s each on 4 vCPUs, summing to 12 s.", "Its runs, timed or not, include those on the perfect crystal, and the semilocal search for the defect's structures."]}}